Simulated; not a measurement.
{"material": "Ag(111) on OsB₂(110) (ruthenium diboride structure)", "family": "metal films on borides", "design": {"metal": "Ag(111)", "substrate": "OsB2(110)"}, "interface": "Ag(111) on OsB₂(110) (ruthenium diboride structure)", "metal_structure": "fcc", "model": "A clean film on a clean face, at 0 K. It is strained to a common cell with at least six of its atoms to a layer, and never to a smaller one or a multiple of that, even where the two lattices match, so it usually meets the face at many different sites. The work of adhesion is the work to part them, or twice the metal's surface energy if that is less. The contact angle follows from it by the Young–Dupré equation.", "method": "r²SCAN+rVV10 with PAW at 450 eV, in the DFT code. The learned potential PET-MAD searched for the face's reconstruction and the film's placing, and DFT relaxed the lowest that it found, with the ceramic's lower half held and the film's outer layers rigid. There is no dipole correction. Each material's crystal and surface energy, and an insulator's band edges, were calculated once beforehand, and aren't among this design's timed runs.", "check_against_measurements": {"summary": "The work of adhesion was compared with published wetting, mostly read at second hand (Samsonov 1973, Passerone 2006 and 2007, and others). Nearly all is of liquid drops, whose works were divided by 0.78, the median ratio of the liquids' measured tensions to the calculated surface energies. On 18 pairs, changes were 1.21 J/m² off, against 1.36 for predicting none. All 18 were calculated to wet fully, though 13 were measured at over 90°, perhaps on oxidised faces. Each value is then twice the metal's surface energy, whatever the substrate. With one disputed pair, Cu on TiB₂, the method is no better than predicting no change. The height is unchecked. Those pairs are all on TiB₂, ZrB₂ and HfB₂, so the other borides are unchecked, as are films of Sb, Bi and compounds.", "properties": {"work of adhesion": {"bar": "missed, with an error in a change of 1.21 J/m² where at most 0.45 was allowed, and 55% of signs right where 80% were needed", "least_change_taken_as_resolved": "1.3 J/m²"}}}, "work_of_adhesion_J_per_m2": 2.43, "work_to_part_J_per_m2": 2.43, "work_to_part_before_sides_relax_J_per_m2": 2.51, "work_to_part_by_PET_MAD_J_per_m2": 1.74, "given_back_as_sides_relax_J_per_m2": {"film": 0.03, "ceramic": 0.05}, "contact_angle_degrees": 16, "metal_surface_energy_J_per_m2": 1.24, "ceramic_surface_energy_mean_of_both_faces_J_per_m2": 2.48, "first_layer_above_highest_ceramic_atom_angstrom": 2.06, "first_layer_to_nearest_ceramic_atom": {"Ag–B": {"least_angstrom": 2.27, "mean_angstrom": 2.51, "film_atoms": 16, "film_atoms_near_the_least": 11, "near_means_within_angstrom": 0.35}, "Ag–Os": {"least_angstrom": 2.78, "mean_angstrom": 2.95, "film_atoms": 16, "film_atoms_near_the_least": 15, "near_means_within_angstrom": 0.35}}, "in_the_top_angstrom_of_a_cell_of_the_bare_face": "4 B and 2 Os", "area_angstrom2": 111.7, "film_principal_strains": [0.0196, -0.0483], "angle_as_laid_between_film_shortest_in_plane_bond_and_face_shortest_repeat_degrees": 28.3, "k_mesh": [5, 2, 1], "crystals": ["OsB₂ is indexed in Pmmn, with a = 2.871 Å, b = 4.674 Å, c = 4.071 Å, as DFT relaxed it. It started from the Crystallography Open Database's entry 1510804, which PET-MAD relaxed first."], "structure_relaxed_by_PET_MAD": {"cell_angstrom": [[-5.485, 0.0, 0.0], [0.0, -20.357, 0.0], [0.0, 0.0, 28.5]], "elements": ["B", "B", "B", "B", "B", "B", "B", "B", "B", "B", "Os", "Os", "Os", "Os", "Os", "Os", "Os", "Os", "Os", "Os", "B", "B", "B", "B", "B", "B", "B", "B", "B", "B", "B", "B", "B", "B", "B", "B", "B", "B", "B", "B", "Os", "Os", "Os", "Os", "Os", "Os", "Os", "Os", "Os", "Os", "B", "B", "B", "B", "B", "B", "B", "B", "B", "B", "B", "B", "B", "B", "B", "B", "B", "B", "B", "B", "Os", "Os", "Os", "Os", "Os", "Os", "Os", "Os", "Os", "Os", "B", "B", "B", "B", "B", "B", "B", "B", "B", "B", "B", "B", "B", "B", "B", "B", "B", "B", "B", "B", "Os", "Os", "Os", "Os", "Os", "Os", "Os", "Os", "Os", "Os", "B", "B", "B", "B", "B", "B", "B", "B", "B", "B", "Ag", "Ag", "Ag", "Ag", "Ag", "Ag", "Ag", "Ag", "Ag", "Ag", "Ag", "Ag", "Ag", "Ag", "Ag", "Ag", "Ag", "Ag", "Ag", "Ag", "Ag", "Ag", "Ag", "Ag", "Ag", "Ag", "Ag", "Ag", "Ag", "Ag", "Ag", "Ag", "Ag", "Ag", "Ag", "Ag", "Ag", "Ag", "Ag", "Ag", "Ag", "Ag", "Ag", "Ag", "Ag", "Ag", "Ag", "Ag", "Ag", "Ag", "Ag", "Ag", "Ag", "Ag", "Ag", "Ag", "Ag", "Ag", "Ag", "Ag", "Ag", "Ag", "Ag", "Ag"], "positions_angstrom": [[-1.711, -14.81, 5.5], [-1.711, -10.739, 5.5], [-1.711, -6.668, 5.5], [-1.711, -2.596, 5.5], [-1.711, -18.882, 5.5], [-4.453, -13.69, 5.5], [-4.453, -9.619, 5.5], [-4.453, -5.548, 5.5], [-4.453, -1.476, 5.5], [-4.453, -17.761, 5.5], [-2.544, -12.838, 5.966], [-2.544, -8.766, 5.966], [-2.544, -4.695, 5.966], [-2.544, -0.624, 5.966], [-2.544, -16.909, 5.966], [-5.286, -15.663, 5.967], [-5.286, -11.592, 5.967], [-5.286, -7.52, 5.967], [-5.286, -3.449, 5.967], [-5.286, -19.734, 5.967], [-0.574, -13.67, 6.246], [-0.574, -9.599, 6.246], [-0.574, -5.528, 6.246], [-0.574, -1.456, 6.246], [-0.574, -17.742, 6.246], [-3.316, -14.83, 6.247], [-3.316, -10.759, 6.247], [-3.316, -6.688, 6.247], [-3.316, -2.616, 6.247], [-3.316, -18.901, 6.247], [-0.205, -14.808, 7.864], [-0.205, -10.737, 7.864], [-0.205, -6.666, 7.864], [-0.205, -2.594, 7.864], [-0.205, -18.88, 7.864], [-2.948, -13.691, 7.864], [-2.948, -9.62, 7.864], [-2.948, -5.548, 7.864], [-2.948, -1.477, 7.864], [-2.948, -17.762, 7.864], [-0.978, -12.835, 8.377], [-0.978, -8.764, 8.377], [-0.978, -4.693, 8.377], [-0.978, -0.621, 8.377], [-0.978, -16.907, 8.377], [-3.72, -15.663, 8.376], [-3.72, -11.592, 8.376], [-3.72, -7.521, 8.376], [-3.72, -3.449, 8.376], [-3.72, -19.735, 8.376], [-4.494, -13.685, 8.829], [-4.494, -9.614, 8.829], [-4.494, -5.542, 8.829], [-4.494, -1.471, 8.829], [-4.494, -17.756, 8.829], [-1.752, -14.814, 8.829], [-1.752, -10.743, 8.829], [-1.752, -6.672, 8.829], [-1.752, -2.6, 8.829], [-1.752, -18.886, 8.829], [-4.157, -14.812, 10.335], [-4.167, -10.735, 10.332], [-4.17, -6.665, 10.339], [-4.173, -2.597, 10.334], [-4.169, -18.884, 10.335], [-1.416, -13.682, 10.337], [-1.428, -9.611, 10.334], [-1.429, -5.541, 10.339], [-1.429, -1.474, 10.338], [-1.422, -17.759, 10.333], [-4.934, -12.844, 10.801], [-4.954, -8.773, 10.793], [-4.954, -4.704, 10.809], [-4.953, -0.634, 10.802], [-4.952, -16.918, 10.798], [-2.196, -15.652, 10.804], [-2.213, -11.581, 10.795], [-2.211, -7.508, 10.808], [-2.221, -3.439, 10.8], [-2.209, -19.727, 10.798], [-2.967, -13.682, 11.29], [-2.981, -9.609, 11.283], [-2.983, -5.535, 11.3], [-2.985, -1.469, 11.287], [-2.976, -17.759, 11.269], [-0.225, -14.81, 11.283], [-0.239, -10.738, 11.27], [-0.242, -6.674, 11.297], [-0.244, -2.601, 11.29], [-0.238, -18.888, 11.294], [-2.606, -14.813, 12.842], [-2.608, -10.74, 12.834], [-2.619, -6.67, 12.844], [-2.646, -2.604, 12.844], [-2.614, -18.875, 12.84], [-5.345, -13.686, 12.834], [-5.369, -9.617, 12.836], [-5.381, -5.539, 12.84], [-5.35, -1.476, 12.841], [-5.358, -17.754, 12.835], [-3.376, -12.832, 13.242], [-3.397, -8.759, 13.214], [-3.41, -4.697, 13.257], [-3.398, -0.602, 13.22], [-3.384, -16.886, 13.185], [-0.634, -15.669, 13.226], [-0.648, -11.615, 13.184], [-0.662, -7.533, 13.246], [-0.673, -3.45, 13.224], [-0.654, -19.741, 13.233], [-1.456, -13.681, 13.655], [-1.474, -9.624, 13.694], [-1.48, -5.539, 13.694], [-1.48, -1.458, 13.599], [-1.46, -17.738, 13.681], [-4.196, -14.822, 13.665], [-4.209, -10.758, 13.633], [-4.227, -6.685, 13.62], [-4.224, -2.599, 13.73], [-4.215, -18.875, 13.661], [-5.201, -14.083, 15.751], [-3.848, -31.854, 15.833], [-5.073, -19.173, 15.856], [-3.868, -16.603, 15.917], [-7.939, -14.005, 15.827], [-6.568, -31.837, 15.929], [-4.942, -24.179, 15.797], [-3.669, -21.688, 15.919], [-7.818, -19.164, 15.72], [-6.626, -16.614, 15.861], [-5.019, -29.268, 15.759], [-3.657, -26.724, 15.848], [-7.681, -24.244, 15.8], [-6.429, -21.694, 15.841], [-7.765, -29.287, 15.836], [-6.392, -26.762, 15.874], [-6.516, -14.976, 18.202], [-5.14, -32.809, 18.235], [-6.474, -20.075, 18.215], [-5.158, -17.53, 18.261], [-3.77, -14.972, 18.229], [-7.885, -32.784, 18.257], [-6.412, -25.157, 18.226], [-5.079, -22.614, 18.243], [-3.722, -20.06, 18.24], [-7.894, -17.546, 18.228], [-6.451, -30.223, 18.238], [-5.064, -27.708, 18.23], [-3.678, -25.148, 18.216], [-7.816, -22.633, 18.246], [-3.714, -30.247, 18.198], [-7.815, -27.694, 18.24], [-7.846, -15.905, 20.647], [-6.475, -13.36, 20.647], [-7.846, -20.994, 20.647], [-6.475, -18.449, 20.647], [-5.104, -15.905, 20.647], [-3.732, -13.36, 20.647], [-7.846, -26.083, 20.647], [-6.475, -23.538, 20.647], [-5.104, -20.994, 20.647], [-3.732, -18.449, 20.647], [-7.846, -31.172, 20.647], [-6.475, -28.628, 20.647], [-5.104, -26.083, 20.647], [-3.732, -23.538, 20.647], [-5.104, -31.172, 20.647], [-3.732, -28.628, 20.647], [-5.104, -14.208, 23.0], [-3.732, -32.02, 23.0], [-5.104, -19.297, 23.0], [-3.732, -16.753, 23.0], [-7.846, -14.208, 23.0], [-6.475, -32.02, 23.0], [-5.104, -24.386, 23.0], [-3.732, -21.842, 23.0], [-7.846, -19.297, 23.0], [-6.475, -16.753, 23.0], [-5.104, -29.476, 23.0], [-3.732, -26.931, 23.0], [-7.846, -24.386, 23.0], [-6.475, -21.842, 23.0], [-7.846, -29.476, 23.0], [-6.475, -26.931, 23.0]]}, "structure_relaxed_by_DFT": {"cell_angstrom": [[-5.485, 0.0, 0.0], [0.0, -20.357, 0.0], [0.0, 0.0, 28.5]], "elements": ["B", "B", "B", "B", "B", "B", "B", "B", "B", "B", "Os", "Os", "Os", "Os", "Os", "Os", "Os", "Os", "Os", "Os", "B", "B", "B", "B", "B", "B", "B", "B", "B", "B", "B", "B", "B", "B", "B", "B", "B", "B", "B", "B", "Os", "Os", "Os", "Os", "Os", "Os", "Os", "Os", "Os", "Os", "B", "B", "B", "B", "B", "B", "B", "B", "B", "B", "B", "B", "B", "B", "B", "B", "B", "B", "B", "B", "Os", "Os", "Os", "Os", "Os", "Os", "Os", "Os", "Os", "Os", "B", "B", "B", "B", "B", "B", "B", "B", "B", "B", "B", "B", "B", "B", "B", "B", "B", "B", "B", "B", "Os", "Os", "Os", "Os", "Os", "Os", "Os", "Os", "Os", "Os", "B", "B", "B", "B", "B", "B", "B", "B", "B", "B", "Ag", "Ag", "Ag", "Ag", "Ag", "Ag", "Ag", "Ag", "Ag", "Ag", "Ag", "Ag", "Ag", "Ag", "Ag", "Ag", "Ag", "Ag", "Ag", "Ag", "Ag", "Ag", "Ag", "Ag", "Ag", "Ag", "Ag", "Ag", "Ag", "Ag", "Ag", "Ag", "Ag", "Ag", "Ag", "Ag", "Ag", "Ag", "Ag", "Ag", "Ag", "Ag", "Ag", "Ag", "Ag", "Ag", "Ag", "Ag", "Ag", "Ag", "Ag", "Ag", "Ag", "Ag", "Ag", "Ag", "Ag", "Ag", "Ag", "Ag", "Ag", "Ag", "Ag", "Ag"], "positions_angstrom": [[-1.711, -14.81, 5.5], [-1.711, -10.739, 5.5], [-1.711, -6.668, 5.5], [-1.711, -2.596, 5.5], [-1.711, -18.882, 5.5], [-4.453, -13.69, 5.5], [-4.453, -9.619, 5.5], [-4.453, -5.548, 5.5], [-4.453, -1.476, 5.5], [-4.453, -17.761, 5.5], [-2.544, -12.838, 5.966], [-2.544, -8.766, 5.966], [-2.544, -4.695, 5.966], [-2.544, -0.624, 5.966], [-2.544, -16.909, 5.966], [-5.286, -15.663, 5.967], [-5.286, -11.592, 5.967], [-5.286, -7.52, 5.967], [-5.286, -3.449, 5.967], [-5.286, -19.734, 5.967], [-0.574, -13.67, 6.246], [-0.574, -9.599, 6.246], [-0.574, -5.528, 6.246], [-0.574, -1.456, 6.246], [-0.574, -17.742, 6.246], [-3.316, -14.83, 6.247], [-3.316, -10.759, 6.247], [-3.316, -6.688, 6.247], [-3.316, -2.616, 6.247], [-3.316, -18.901, 6.247], [-0.205, -14.808, 7.864], [-0.205, -10.737, 7.864], [-0.205, -6.666, 7.864], [-0.205, -2.594, 7.864], [-0.205, -18.88, 7.864], [-2.948, -13.691, 7.864], [-2.948, -9.62, 7.864], [-2.948, -5.548, 7.864], [-2.948, -1.477, 7.864], [-2.948, -17.762, 7.864], [-0.978, -12.835, 8.377], [-0.978, -8.764, 8.377], [-0.978, -4.693, 8.377], [-0.978, -0.621, 8.377], [-0.978, -16.907, 8.377], [-3.72, -15.663, 8.376], [-3.72, -11.592, 8.376], [-3.72, -7.521, 8.376], [-3.72, -3.449, 8.376], [-3.72, -19.735, 8.376], [-4.494, -13.685, 8.829], [-4.494, -9.614, 8.829], [-4.494, -5.542, 8.829], [-4.494, -1.471, 8.829], [-4.494, -17.756, 8.829], [-1.752, -14.814, 8.829], [-1.752, -10.743, 8.829], [-1.752, -6.672, 8.829], [-1.752, -2.6, 8.829], [-1.752, -18.886, 8.829], [-4.166, -14.805, 10.319], [-4.171, -10.73, 10.317], [-4.176, -6.66, 10.324], [-4.176, -2.593, 10.319], [-4.174, -18.878, 10.32], [-1.426, -13.694, 10.32], [-1.432, -9.621, 10.317], [-1.434, -5.552, 10.323], [-1.432, -1.484, 10.321], [-1.426, -17.769, 10.317], [-4.943, -12.833, 10.792], [-4.959, -8.763, 10.786], [-4.958, -4.695, 10.806], [-4.956, -0.627, 10.794], [-4.955, -16.911, 10.792], [-2.203, -15.664, 10.795], [-2.214, -11.588, 10.787], [-2.212, -7.517, 10.803], [-2.22, -3.449, 10.796], [-2.209, -19.738, 10.786], [-2.97, -13.689, 11.281], [-2.98, -9.619, 11.278], [-2.982, -5.547, 11.29], [-2.983, -1.477, 11.281], [-2.973, -17.769, 11.27], [-0.225, -14.806, 11.274], [-0.235, -10.733, 11.27], [-0.24, -6.668, 11.288], [-0.239, -2.594, 11.283], [-0.235, -18.884, 11.283], [-2.618, -14.815, 12.842], [-2.617, -10.748, 12.841], [-2.631, -6.672, 12.847], [-2.651, -2.607, 12.842], [-2.624, -18.879, 12.842], [-5.358, -13.689, 12.839], [-5.379, -9.615, 12.841], [-5.392, -5.54, 12.844], [-5.361, -1.472, 12.846], [-5.365, -17.751, 12.844], [-3.388, -12.835, 13.216], [-3.407, -8.766, 13.19], [-3.42, -4.698, 13.224], [-3.401, -0.602, 13.189], [-3.386, -16.892, 13.17], [-0.639, -15.666, 13.198], [-0.648, -11.614, 13.164], [-0.668, -7.534, 13.216], [-0.675, -3.447, 13.2], [-0.659, -19.736, 13.209], [-1.453, -13.692, 13.689], [-1.468, -9.64, 13.715], [-1.477, -5.546, 13.726], [-1.476, -1.469, 13.628], [-1.456, -17.753, 13.699], [-4.19, -14.817, 13.704], [-4.206, -10.744, 13.653], [-4.223, -6.677, 13.655], [-4.214, -2.584, 13.753], [-4.208, -18.867, 13.687], [-5.269, -14.08, 15.746], [-3.891, -31.855, 15.815], [-5.117, -19.173, 15.854], [-3.947, -16.588, 15.881], [-8.007, -13.999, 15.819], [-6.603, -31.836, 15.902], [-4.936, -24.185, 15.77], [-3.688, -21.699, 15.885], [-7.865, -19.173, 15.714], [-6.706, -16.614, 15.819], [-5.017, -29.259, 15.728], [-3.648, -26.735, 15.851], [-7.675, -24.268, 15.756], [-6.451, -21.692, 15.84], [-7.763, -29.282, 15.819], [-6.382, -26.766, 15.861], [-6.543, -14.984, 18.174], [-5.15, -32.816, 18.204], [-6.506, -20.08, 18.2], [-5.195, -17.53, 18.221], [-3.793, -14.979, 18.202], [-7.893, -32.785, 18.221], [-6.422, -25.161, 18.191], [-5.093, -22.613, 18.207], [-3.754, -20.064, 18.206], [-7.931, -17.546, 18.189], [-6.444, -30.227, 18.201], [-5.062, -27.71, 18.204], [-3.688, -25.147, 18.192], [-7.835, -22.64, 18.208], [-3.708, -30.25, 18.166], [-7.814, -27.698, 18.221], [-7.853, -15.904, 20.589], [-6.482, -13.359, 20.589], [-7.853, -20.993, 20.589], [-6.482, -18.448, 20.589], [-5.11, -15.904, 20.589], [-3.739, -13.359, 20.589], [-7.853, -26.082, 20.589], [-6.482, -23.538, 20.589], [-5.11, -20.993, 20.589], [-3.739, -18.448, 20.589], [-7.853, -31.171, 20.589], [-6.482, -28.627, 20.589], [-5.11, -26.082, 20.589], [-3.739, -23.538, 20.589], [-5.11, -31.171, 20.589], [-3.739, -28.627, 20.589], [-5.11, -14.207, 22.942], [-3.739, -32.019, 22.942], [-5.11, -19.296, 22.942], [-3.739, -16.752, 22.942], [-7.853, -14.207, 22.942], [-6.482, -32.019, 22.942], [-5.11, -24.386, 22.942], [-3.739, -21.841, 22.942], [-7.853, -19.296, 22.942], [-6.482, -16.752, 22.942], [-5.11, -29.475, 22.942], [-3.739, -26.93, 22.942], [-7.853, -24.386, 22.942], [-6.482, -21.841, 22.942], [-7.853, -29.475, 22.942], [-6.482, -26.93, 22.942]]}, "run_times": ["search of a film's placings with PET-MAD (184 atoms): 71 s on 16 vCPUs (AMD EPYC).", "r²SCAN+rVV10 relaxation of a slab, 5 runs (64 to 184 atoms): 110 to 1,062 s each on 16 vCPUs (AMD EPYC)."]}